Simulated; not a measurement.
{"formula": "Sr3Pt2Sn3", "space_group": "C2/m", "property": "orbital make-up of the electronic states", "method": {"name": "r²SCAN, with Löwdin's projections of the states", "program": "our DFT code", "known_error": "In our tests on 61 crystals, our DFT code and VASP agreed within 0.05 eV on a centre and 1 point on a share nine times in ten, but another choice of orbitals often changes a share by 10 to 60% of itself, and typically moves a centre by 0.1 eV, or by 0.3 for an early metal's d and 0.7 for a metal's p."}, "notes": ["Our DFT code projects the states on free atoms' orbitals, made orthogonal by Löwdin's method, and our own script averages over energy, so counts and shares are approximate.", "A shell's centre is the mean energy of the middle 80% of its filled states, over all its element's atoms, and its marks are the means around their 10% and 90% points. Its count includes its share of the bonds, so a formally empty shell has one too.", "Energies are from the Fermi level, and states are counted down to −12 eV, or −17 for Sn 5s and Sn 5p. A shell may have gaps between its marks, so its centre is a mean and needn't be a level. Weight in a distant band can pull a mark far out, and the centre too.", "Densities of states are of both spins, and are converged to about 5%, except beside narrow peaks and in dips. Those at the Fermi level are averaged over about 0.1 eV, so beside a steep edge they take in its tail.", "The rest of the states lies in shells that aren't named, such as most elements' outer s, or in no orbital, as between the atoms. Most metals' empty p shells aren't projected on, so their neighbours' counts and shares take in part of that weight.", "The empty d shell of Sr is projected on for the shares, and not for the counts.", "The d shell of Sr is wide enough to take in part of the neighbours' states, so its weight at the Fermi level can be too high.", "These states are calculated without spin–orbit coupling, which would split Pt 5d and Sn 5p."], "structure": {"cell": {"a": 17.539, "b": 4.649, "c": 5.689, "beta": 101.96}, "sites": [["Sr", "2a", 0, 0, 0], ["Sr", "4i", 0.1581, 0, 0.5702], ["Pt", "4i", 0.217, 0, 0.0964], ["Sn", "2d", 0, 0.5, 0.5], ["Sn", "4i", 0.3569, 0, 0.9392]], "relaxed_in": "r²SCAN", "starting_structure": "a calculated one from the Alexandria database"}, "values": {"filled_shells": {"Pt 5d": {"electrons_per_atom": 9.2, "centre_eV": -3.37, "lower_mark_eV": -4.8, "upper_mark_eV": -2.0}, "Sn 5s": {"electrons_per_atom": 1.7, "centre_eV": -7.24, "lower_mark_eV": -8.8, "upper_mark_eV": -3.0}, "Sn 5p": {"electrons_per_atom": 3.3, "centre_eV": -2.19, "lower_mark_eV": -4.9, "upper_mark_eV": -0.4}}, "states_at_the_fermi_level_per_eV_per_atom": 0.49, "mean_states_per_eV_per_atom_in_ranges_from_the_fermi_level": {"−1.5 to 0 eV": 0.48, "−0.3 to 0 eV": 0.41, "0 to 0.3 eV": 0.42, "0 to 1.5 eV": 0.45}, "shares_at_the_fermi_level_percent": {"Sn 5p": 49, "Sr 4d": 25, "Pt 5d": 14, "Sn 5s": 4, "the rest": 9}, "states_at_the_fermi_level_per_eV_per_atom_of_its_element": {"Sr 4d": 0.32, "Pt 5d": 0.27, "Sn 5s": 0.046, "Sn 5p": 0.63}}, "ground_state": {"method": "r²SCAN", "program": "our DFT code", "energy_above_hull_meV_per_atom": 80, "magnetic_order": "none"}, "notes_on_the_results": {"notes": ["Within 1.5 eV of the Fermi level the density of states, per eV and atom and averaged over about 0.1 eV, is highest (0.62) at the lower end of that range. Within 1.5 eV of the Fermi level it is lowest (0.29) at +0.35 eV.", "The remaining notes are on the crystal's structure and ground state.", "Another structure of this formula, one from Alexandria in space group Cmcm, lies 55 meV per atom below the crystal."]}, "run_times": {"this_property": ["Our DFT code, r²SCAN single point with density of states, 2 runs (8 atoms, 448 k-points, 2,700-point k-mesh for the density of states): 73 to 89 s each on 16 vCPUs (Intel Xeon).", "Of these, the runs added for the analysis of the shells (methods run: r²SCAN) used 19 vCPU-minutes.", "Of these, the runs added for the analysis of the Fermi level (methods run: r²SCAN) used 24 vCPU-minutes.", "A calculation may also rest on runs that weren't added for it."]}}